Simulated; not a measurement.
{"formula": "AlSnSbO6", "space_group": "P-31c", "property": "point defect", "of": {"defect": "F on O's site"}, "method": {"name": "r²SCAN supercell at one k-point, searched from several starting structures in PBEsol, corrected for its size, and set against HSE06's band edges", "program": "VASP 6.6.1, with our DFT code for the band edges and the permittivity, and pydefect 0.10.1 for the correction"}, "notes": ["Charges from +1 to −1 were calculated, in a supercell of 72 atoms whose images lie 10.0 Å apart. There, at one mean-value k-point, away from Γ, VASP relaxed eleven defect structures with PBEsol, and then, with r²SCAN, the best at each charge that the defect held. A relaxation stops, often at its first step in the second functional, once it is predicted to gain under 4 meV more in the first or 8 meV in the second, and that gain is counted. One that runs out of steps may have up to 50 meV left. The size correction (after Kumagai and Oba) uses a static permittivity of 10.7 to 12.3 by axis.", "The remaining notes are on the crystal's structure and ground state.", "The gap in r²SCAN is typically 20 to 30% too narrow, by our tests."], "caution": "Some of these results are doubtful; see the notes after them.", "values": {"host_band_gap_eV": 3.56, "stable_charges": [1, 0], "transition_levels": [{"charges": "+1/0", "above_valence_band_eV": 3.53, "below_conduction_band_eV": 0.03, "kind": "shallow donor"}], "formation_energy_with_fermi_level_at_valence_band_top_eV": {"+1": -2.0, "0": 1.53}, "formation_energy_with_fermi_level_in_mid_gap_eV": -0.22, "growth_for_these_energies": {"favours_the_defect": "most", "chemical_potentials_from_elements_at_0_K_eV": {"F": -3.38, "O": -2.01}, "in_equilibrium_with": ["the phases into which the crystal would decompose, in its place", "solid AlSbO₄ from OQMD", "solid AlF₃ from the Materials Project", "solid Sb₂O₃ from the Materials Project", "solid AlSbO₃ from Alexandria"]}}, "structure": {"cell": {"a": 4.997, "c": 8.867}, "sites": [["Al", "2c", "1/3", "2/3", 0.25], ["Sn", "2b", 0, 0, 0], ["Sb", "2d", "2/3", "1/3", 0.25], ["O", "12i", 0.0113, 0.3521, 0.1323]], "relaxed_in": "r²SCAN", "starting_structure": "a calculated one from the Alexandria database"}, "ground_state": {"method": "r²SCAN", "program": "our DFT code", "energy_above_hull_meV_per_atom": 42, "magnetic_order": "none"}, "notes_on_the_results": {"notes": ["Aligned by the mean electrostatic potential, HSE06's valence-band top lies 0.89 eV below r²SCAN's, and its conduction-band bottom 0.17 eV above r²SCAN's, whose gap is 2.49 eV with the supercell's settings. These values leave out spin–orbit coupling, which hardly changes the ground state's gap. Unless it is said below, a deep level stays put while those edges move, so its depth changes by that edge's shift.", "The level (+1/0) is shallow: no deeper state of its electron was found by a search that began in PBEsol, and a hydrogen-like model with a calculated band mass of 0.27 free-electron masses binds it by roughly 0.03 eV.", "At a charge of +1, it has 1 Al at 2.00 Å, 1 Sb at 2.12 Å and 1 Sn at 2.27 Å, where O had 1 Al at 1.90 Å, 1 Sb at 1.98 Å and 1 Sn at 2.09 Å.", "These energies put the crystal 42 meV per atom above its competing phases of other formulas, so it is taken as level with them, which narrows the chemical potentials' range or fixes them.", "At a charge of −1 the extra electrons spread widely from each of the search's usual starting structures that settled in PBEsol, whose conduction band lies too low. So four distorted starting structures were relaxed again at a k-point where that band lies 1.01 eV higher. The lowest structure that kept those electrons localised was relaxed in r²SCAN at the usual k-point, and kept them there too.", "With the Fermi level at the valence-band top, the formation energy is 6.37 eV at a charge of −1. By these runs that charge is never stable, and in a larger cell the defect may not keep it.", "F₂ and O₂ are taken as no richer than at 1000 K and 1 bar, and all else is at 0 K. With the Fermi level less than 2.00 eV above the valence-band top its energy is below zero, so it would form until it had pushed the Fermi level back.", "Only the nearest neighbours are listed, so longer bonds may be left out. HSE06 often makes so wide a gap too narrow, by a few tenths of an eV or, in the widest, by over 2 eV, so levels may lie further from one edge or both than is given, and one just inside the true gap may be missed. The edges' error also passes into the formation energies of charged states, and of those with a shallow or localised carrier."], "on_the_method": {"known_error": "Twenty donors' levels were 0.15 eV from measured ones on average, but the seven deeper than 0.1 eV were 0.4 off and the worst 1.4; formation energies were 0.5 eV off for Schottky and Frenkel pairs, nearly all in halides, and a like calculation of neutral oxygen vacancies was 0.8 eV off."}}, "run_times": {"this_property": ["Our DFT code, r²SCAN single point (18 atoms, 75 k-points): 11 s on 4 vCPUs (Intel Xeon).", "Our DFT code, HSE06 single point with band energies (18 atoms, 75 k-points, bands at 1 k-point): 76 s on 16 vCPUs (Intel Xeon).", "Our DFT code, r²SCAN single point with band energies (18 atoms, 144 k-points, bands at 4 k-points): 13 s on 4 vCPUs (Intel Xeon).", "Our DFT code, r²SCAN DFPT Γ-point phonons, permittivity and Born charges with their ground state (18 atoms, 75 k-points, further k-points of its own for the field's response): 55 s on 16 vCPUs (Intel Xeon).", "pydefect, finite-size charge corrections, 17 runs: 2 to 3 s each on 4 vCPUs (Intel Xeon), summing to 35 s.", "Its runs, timed or not, include those on the perfect crystal, and any on an element, but not those behind its hull of competing phases."]}}